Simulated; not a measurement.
{"formula": "AgCoTe4", "space_group": "C2/m", "property": "Bader charges", "method": {"name": "r²SCAN+rVV10, with Bader's analysis of the density", "program": "our DFT code", "known_error": "In our tests on over 100 crystals, our DFT code's and VASP's mean charges of an element differed by 0.01 e in the median, and by about 0.3 e at most, in perchlorates, where our DFT code's match a calculation with all the electrons."}, "notes": ["Sites are numbered by element in the order of the structure's list, and are given only where an element's atoms differ by 0.05 e or more.", "A Bader charge is not an oxidation state: in a salt it's usually smaller, and in an alloy it also counts how the atoms share the space.", "Our own script averages the atoms' charges, and gives any maximum of the density on a bond between two like atoms of a non-metal or metalloid to those atoms.", "Electrons between the atoms, as in an electride, count as an atom's unless the density has a maximum there.", "The values leave out spin–orbit coupling."], "structure": {"cell": {"a": 12.588, "b": 3.915, "c": 7.344, "beta": 124.35}, "sites": [["Ag", "2a", 0, 0, 0], ["Co", "2d", 0, 0.5, 0.5], ["Te", "4i", 0.1168, 0, 0.777], ["Te", "4i", 0.3569, 0, 0.6367]], "relaxed_in": "r²SCAN+rVV10", "starting_structure": "a calculated one from the Alexandria database"}, "values": {"mean_charges_e": {"Ag": 0.09, "Co": 0.17, "Te": -0.06}, "charges_of_unlike_sites_e": {"Te1": -0.14, "Te2": 0.01}, "mean_basin_volumes_Å3": {"Ag": 20.6, "Co": 12.4, "Te": 29.1}}, "ground_state": {"method": "r²SCAN+rVV10", "program": "our DFT code", "energy_above_hull_meV_per_atom": 40, "magnetic_order": "none"}, "run_times": {"this_property": ["Our DFT code, r²SCAN+rVV10 single point with Bader charges (6 atoms, 640 k-points): 15 s on 16 vCPUs (AMD EPYC)."]}}